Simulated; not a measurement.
{"formula": "K5UO6", "space_group": "C2/m", "property": "magnetic ordering temperature, exchange couplings and magnons", "method": {"name": "r²SCAN linear response, with a classical Monte Carlo", "program": "The DFT code and UppASD 6.0.2", "known_error": "Our tests had too few crystals with such spins to give its error."}, "notes": ["These values belong to the calculated collinear order, which may well not be the real one, and another order would have others.", "The spins are turned slightly, with all the electrons free to relax, and the energy is mapped on E = −Σ J e·e over pairs of unit vectors, so a positive J favours parallel spins.", "The response is on a k-mesh of 125 points, with 132 empty bands and a smearing of 0.05 eV.", "The Curie–Weiss temperature is much rougher than an ordering temperature, and can have the wrong sign where couplings compete.", "An element's sites are numbered as they come in the structure.", "The values leave out spin–orbit coupling.", "The remaining notes are on the crystal's structure and ground state.", "By the formula's charges, its anions' p bands have holes, which r²SCAN tends to spread too far. A real crystal would probably trap those, on single anions or between two, and so have a wider gap.", "r²SCAN can choose the wrong magnetic order, or give one to a crystal that really has none."], "caution": "Some of these results are doubtful; see the notes after them.", "values": {"curie_temperature_K": null}, "structure": {"cell": {"a": 6.481, "b": 11.09, "c": 6.465, "beta": 110.1}, "sites": [["K", "2a", 0, 0, 0], ["K", "4g", 0, 0.329, 0], ["K", "4h", 0, 0.1659, 0.5], ["U", "2d", 0, 0.5, 0.5], ["O", "4i", 0.3151, 0, 0.7018], ["O", "8j", 0.1972, 0.3703, 0.7066]], "relaxed_in": "r²SCAN", "starting_structure": "a calculated one from the Alexandria database"}, "ground_state": {"method": "r²SCAN", "program": "dft", "energy_above_hull_meV_per_atom": 40, "magnetic_order": "ferromagnetic", "kind_of_order_is_decided_in_this_method": false}, "notes_on_the_results": {"notes": ["None of the figures below is given as a value, since its spins lie on molecules or small clusters, whose atoms turn together, and the model takes each atom for a spin of its own.", "No d or f shell in it has a moment of over 0.25 μB, so the model takes the atoms with the largest moments for its spins. Such moments needn't act as rigid spins, so its temperatures may be far off.", "In this calculation it is an insulator, with a gap of 0.21 eV. That is judged on a k-mesh, between whose points so narrow a gap may close. Its spins are O1 0.18 and O2 0.16 μB, with what they induce around them.", "The chief couplings in meV, each with the first atom's number of such neighbours: O1–O2 +3.9 (2 at 2.85 Å), +6.9 (2 at 2.98 Å), +0.03 (2 at 5.76 Å); O2–O2 +3.7 (1 at 2.88 Å), +6.4 (1 at 3.00 Å), +0.03 (1 at 4.00 Å), +8.8 (1 at 4.15 Å); O1–O1 0.00 (1 at 3.78 Å), +12.0 (1 at 4.10 Å).", "All of one atom's couplings add up to: O1 +33.4, O2 +29.6 meV. The model fades them out between 7 and 14 Å, and each sum is of the faded ones, though the chief couplings are given whole.", "This order isn't quite stable in the model, but cooling it in UppASD finds nothing that is lower by a thousandth of its energy.", "In a classical Monte Carlo (UppASD) it is disordered even at a twenty-fifth of the 120 K of mean field, so no ordering temperature or magnons are given. Its couplings of over a twentieth of the strongest join the spins only into small groups. The Curie–Weiss temperature is +120 K for these classical spins.", "With the same couplings, quantum spins that all had one S would have mean-field and Curie–Weiss temperatures (S + 1)/S times as large as these classical ones. But the model's moments differ in size, and if the real spins do too, no such factor holds.", "The remaining notes are on the crystal's structure and ground state.", "The magnetic order is undecided, since a rougher run with opposed spins, which are slight within the atomic spheres, ended near or below parallel spins and wasn't followed up."]}, "run_times": {"this_property": ["r²SCAN single point (12 atoms, 84 k-points, spin-polarised, light settings): 14 s on 4 vCPUs (Intel Xeon).", "r²SCAN single point with exchange couplings (12 atoms, 5×5×5 k-mesh, spin-polarised): 4.8 min on 16 vCPUs (Intel Xeon).", "UppASD, classical Heisenberg Monte Carlo temperature scan with the model's ground state (6 spins and 948 couplings per cell, supercells of some thousands of spins): 5 s on 16 vCPUs (AMD EPYC).", "Together these used 79 vCPU-minutes."]}}